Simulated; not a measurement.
{"formula": "Li2HgZnF8", "space_group": "C2/m", "property": "band gap", "method": {"name": "HSE06, without phonons or spin–orbit coupling", "program": "dft", "known_error": "In our tests HSE06 left no gap in two magnets that are measured to have one of about 1 eV or more."}, "notes": ["The calculation keeps the crystal's symmetry, so it could miss a gap that needs orbitals or charges to order, or atoms to pair.", "The remaining notes are on the crystal's structure and ground state.", "Without a U, r²SCAN can turn an insulating oxide or halide with moments into a metal.", "r²SCAN can give a metal moments that are too large, or that the real one lacks, and can choose the wrong order."], "caution": "Some of these results are doubtful; see the notes after them.", "values": {"band_gap_eV": 0.0, "sizes_of_the_largest_moments_within_atomic_spheres_μB": {"Hg": 0.34, "Zn": 0.26, "F": 0.17}}, "structure": {"cell": {"a": 6.609, "b": 6.373, "c": 6.683, "beta": 95.12}, "sites": [["Li", "4i", 0.492, 0, 0.7192], ["Hg", "2a", 0, 0, 0], ["Zn", "2c", 0, 0, 0.5], ["F", "4g", 0, 0.3153, 0], ["F", "4h", 0, 0.2956, 0.5], ["F", "4i", 0.1989, 0, 0.2541], ["F", "4i", 0.2038, 0, 0.7163]], "relaxed_in": "r²SCAN", "starting_structure": "a calculated one from the Alexandria database"}, "ground_state": {"method": "r²SCAN", "program": "dft", "energy_above_hull_meV_per_atom": 35, "band_gap_eV": 0.0, "band_gap_with_spin_orbit_eV": 0.0, "magnetic_order": "ferromagnetic", "kind_of_order_is_decided_in_this_method": false}, "notes_on_the_results": {"notes": ["It isn't counted as a half-metal in HSE06: the majority spin has a gap of 5.63 eV, but the Fermi level lies at or beyond its lower edge.", "HSE06's run for the gap ends with other moments than the ground state's: the net moment per formula unit goes from 1.27 to 1.81 μB.", "The remaining notes are on the crystal's structure and ground state.", "The magnetic order is undecided, since the lowest states are too close to rank with confidence."]}, "run_times": {"this_property": ["HSE06 single point with band energies (12 atoms, 108 k-points, bands at 9 k-points, spin-polarised): 38 s on 16 vCPUs (AMD EPYC)."]}}